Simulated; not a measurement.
{"formula": "Ca2IrPtSn4", "space_group": "Amm2", "property": "Mössbauer parameters", "of": {"nucleus": "119Sn"}, "method": {"name": "r²SCAN", "program": "dft", "known_error": "In our tests its isomer shifts missed 27 measured ones by 0.12 mm/s on average, and its splittings were typically a quarter off, and too large for tin(II)."}, "notes": ["The parameters are for atoms at rest. Velocities are for the γ ray of 23.87 keV. The splitting has the sign of eQVzz, for the excited level's tabulated quadrupole moment Q of −132 mb (Stone, IAEA, INDC(NDS)-0833, 2021). A site's number counts its element's sites in the structure's order.", "The isomer shift is against CaSnO₃ or SnO₂, from the density at the nucleus by a straight line that is fitted to the measured shifts of 27 sites. How well it ranks similar crystals hasn't been tested.", "Spin–orbit coupling is left out, which can move the gradients at and beside Ir, Pt and Sn. In our tests it moved some heavy elements' by next to nothing, and Bi's in Bi₂Se₃ by over half."], "structure": {"cell": {"a": 7.609, "b": 4.348, "c": 10.933}, "sites": [["Ca", "2a", 0, 0, 0], ["Ca", "2b", 0.5, 0, 0.136], ["Ir", "2a", 0, 0, 0.2777], ["Pt", "2b", 0.5, 0, 0.858], ["Sn", "4c", 0.2011, 0, 0.7117], ["Sn", "4c", 0.2931, 0, 0.4241]], "relaxed_in": "r²SCAN", "starting_structure": "a calculated one from the Open Quantum Materials Database"}, "values": {"sites": {"Sn1": {"isomer_shift_mm_per_s": 1.85, "quadrupole_splitting_mm_per_s": -1.32, "Vzz_1e21_V_per_m2": 15.2, "asymmetry": 0.54, "Vzz_axis": "at 79° to its shortest bond (to Ir)"}, "Sn2": {"isomer_shift_mm_per_s": 1.89, "quadrupole_splitting_mm_per_s": -0.93, "Vzz_1e21_V_per_m2": 11.2, "asymmetry": 0.02, "Vzz_axis": "at 67° to its shortest bond (to Ir)"}}, "mean_isomer_shift_mm_per_s": 1.87}, "ground_state": {"method": "r²SCAN", "program": "dft", "energy_above_hull_meV_per_atom": 1, "magnetic_order": "none"}, "notes_on_the_results": {"notes": ["By Löwdin's projections, Sn1's valence shell holds 1.41 s and 2.80 p electrons, of which the p orbital along the axis of Vzz holds 0.82 electrons, and the two across it 0.99 each on average; Sn2's valence shell holds 1.43 s and 2.81 p electrons, of which the p orbital along the axis of Vzz holds 0.85 electrons, and the two across it 0.98 each on average. These counts move charge from anions to cations, so they compare only between sites with like neighbours, and to about 0.03 electron. In our tests an imbalance of under 0.2 electron followed the gradient poorly. In a few test crystals an s electron was worth about +3.6 mm/s of shift, and a p electron −0.4."]}, "run_times": {"this_property": ["r²SCAN single point with electric field gradients, 2 runs (8 atoms): 19 s (1,080 k-points) and 40 s (2,240 k-points) on 16 vCPUs (AMD EPYC).", "r²SCAN single point (8 atoms, 540 k-points): 46 s on 4 vCPUs (AMD EPYC).", "Together these used 19 vCPU-minutes."]}}